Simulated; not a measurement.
{"title": "SiH₂* → SiH* + H*, bridging the two atoms of one dimer (Ge and Ge) on Ge(001)-2×1, strained by +1.5% in its plane", "sort": "decomposition of an adsorbed fragment", "process": "epitaxy on Ge from the vapour, or its doping, pretreatment or contamination", "equation": "SiH₂* → SiH* + H*", "surface": "Ge(001)-2×1, strained by +1.5% in its plane: rows of dimers, eight to a cell. It is clean but for the reacting site. The site is the two atoms of one dimer (Ge and Ge), which the group bridges. In the equation, * marks a group on the surface.", "series": [{"series": "decomposition of an adsorbed fragment, as the strain changes (reaction: SiH₂* → SiH* + H*; crystal: Ge; face: (001)-2×1; cover of the other sites: none; bridging the two atoms of one dimer (Ge and Ge))", "what_changes": "the strain", "here": "strained by +1.5% in its plane"}, {"series": "decomposition of an adsorbed fragment, as the crystal changes (reaction: SiH₂* → SiH* + H*; face: (001)-2×1; cover of the other sites: none; site: the two atoms of one dimer, bridged; strain: strained by +1.5% in its plane)", "what_changes": "the crystal", "here": "Ge, bridging the two atoms of one dimer (Ge and Ge)"}, {"series": "decomposition of an adsorbed fragment, as the site changes (reaction: SiH₂* → SiH* + H*; crystal: Ge; face: (001)-2×1; cover of the other sites: none; strain: strained by +1.5% in its plane)", "what_changes": "the site", "here": "bridging the two atoms of one dimer (Ge and Ge)"}], "method": {"slab": "The slab has 7 atomic layers, and was built, before its strain, at the bulk's r²SCAN+rVV10 lattice constants. Its lowest two layers are held, as is the underside's ending of H. The top's reconstruction and cover were chosen, and weren't tested against others. For this record DFT relaxed all but the 64 held atoms of the slab's 147 (Ge₁₁₂SiH₃₄), in a periodic cell of 16.24 by 16.24 Å at 90° (2.64 nm²) that is 25 Å high.", "dft": "Plane-wave PAW DFT in our DFT code, with a cutoff of 510 eV (around which the plane waves fade out), the single k-point (0.25, 0.25), Gaussian smearing of 0.02 eV and a dipole correction. Structures were converged on r²SCAN+rVV10's own forces, to 0.03 eV/Å unless a doubt says otherwise, by our optimiser, in which a learned potential only chooses the next point. Each energy is then a single point with a search for lower electronic states, magnetic ones included. The values in HSE06-D3(BJ), rev-vdW-DF2 and RPBE are such single points on r²SCAN+rVV10's structures, and not those methods' own minima or saddles. RPBE has no dispersion term, so can put a state that dispersion binds, as it does a large adsorbed molecule, far too high.", "search": "Paths were searched with the potential PET-MAD (PET-MAD-S 1.6, learned from r²SCAN without spin), with D3(BJ) added. From 4 choices of reacting atoms it relaxed 98 poses with the bonds half made, tried to climb from 4 of them to saddles, and drove the bonds from 10 other starts, and found 12 paths, repeats included. 2 of the lowest paths were then tried in DFT. The record gives one that runs downhill from the gas if there is one, and otherwise the lowest, preferring those without side reactions. Each saddle has a negative curvature in DFT, and was followed down on both sides. A lower path, or another reaction altogether, may exist.", "zero_point_terms": "They are harmonic, from the vibrations of 9 atoms at and around the reacting bonds, with all the others held. Each is for r²SCAN+rVV10's own states, and needn't suit a method whose value is between others.", "warnings": "The optimiser's points go through the program's interface for dynamics, which can warn of a trajectory's energy whenever the search jumps to an unrelated structure. A real change of electronic state at a given structure shows against its single point, and is then listed as a doubt."}, "known_errors": ["This sort of step missed our check against measurements. Against a barrier that we estimated from the measured lifetime of SiH₃ on Si(001) and an assumed prefactor, with zero-point terms added and the lowest of our mechanisms, r²SCAN+rVV10 was 0.34 eV too low (36% of its size). On the same structures the error was 0.34 eV (37%) in HSE06-D3(BJ), 0.53 eV (56%) in rev-vdW-DF2, 0.40 eV (43%) in RPBE.", "In 94 random steps of this kind, a second search with two to four times the tries found a path more than 0.1 eV lower, or one with no barrier, in 6, where barriers averaged 1.0 eV. Six slower ones hadn't ended, and neither search can find a mechanism that wasn't among its routes.", "On our structures, mostly of non-metals, VASP's single points repeated 133 of r²SCAN+rVV10's barriers to 0.008 eV on average (1% of their mean size), and 159 reaction energies to 0.012 eV (1%). A finer k-mesh moved such values by under 0.01 eV on average (under 1%), and by 0.17 eV at most.", "Energies are electronic ones, extrapolated to no smearing, with no zero-point, thermal or entropy terms and no spin–orbit coupling. They hold for this slab and coverage, and the slab's size wasn't varied for this case."], "reacting_bonds": {"site_and_mechanism": "the group's H moves to a surface Ge atom that is two bonds from its site", "bonds_to_form": ["H147–Ge7"], "bonds_to_break": ["Si145–H147"]}, "outcome": "One saddle was found on the path.", "values": [{"quantity": "barrier", "definition": "The energy of the saddle less that of the surface before the step.", "eV": {"r²SCAN+rVV10": 1.39, "HSE06-D3(BJ)": 1.52, "rev-vdW-DF2": 1.2, "RPBE": 1.3}, "agreement": "The slab's 3 methods with dispersion span 0.32 eV, or 23% of r²SCAN+rVV10's value.", "zero_point_term_to_add_eV": {"r²SCAN+rVV10": -0.11}}, {"quantity": "reverse barrier", "definition": "The energy of the saddle less that of the path's end.", "eV": {"r²SCAN+rVV10": 1.07, "HSE06-D3(BJ)": 1.21, "rev-vdW-DF2": 0.96, "RPBE": 0.98}, "agreement": "The slab's 3 methods with dispersion span 0.25 eV, or 23% of r²SCAN+rVV10's value.", "zero_point_term_to_add_eV": {"r²SCAN+rVV10": -0.09}}, {"quantity": "reaction energy", "definition": "The energy of the path's end less that of the surface before the step. It's negative where the step releases energy. The product is the minimum in which this path ends, and may not be the lowest.", "eV": {"r²SCAN+rVV10": 0.32, "HSE06-D3(BJ)": 0.31, "rev-vdW-DF2": 0.23, "RPBE": 0.32}, "agreement": "The slab's 3 methods with dispersion agree on the sign, and span 0.09 eV, or 28% of r²SCAN+rVV10's value. RPBE, without dispersion, has the same sign as r²SCAN+rVV10.", "zero_point_term_to_add_eV": {"r²SCAN+rVV10": -0.02}}], "rate_constants": {"about": "log₁₀ of rates in s⁻¹ over one saddle at one site, by harmonic transition-state theory. Each takes its method's energies, and r²SCAN+rVV10's quantum vibrations of the atoms that the zero-point terms cover, with those under 50 cm⁻¹ raised to that. The spread is that of the methods with dispersion. It isn't the whole error, since tunnelling, other paths, anharmonic motion and the other atoms' entropy are left out. None is given where a barrier is too low for the theory, or from a molecule that the method binds by under 3kT. They haven't been checked against measurements, and aren't rates of growth or etching.", "tables": [{"of": "From the surface before the step over the saddle.", "rates": [{"celsius": 300, "log10_per_second": {"r²SCAN+rVV10": 1.6, "HSE06-D3(BJ)": 0.4, "rev-vdW-DF2": 3.3, "RPBE": 2.4}, "spread_in_decades": 2.9}, {"celsius": 400, "log10_per_second": {"r²SCAN+rVV10": 3.3, "HSE06-D3(BJ)": 2.3, "rev-vdW-DF2": 4.8, "RPBE": 4.0}, "spread_in_decades": 2.5}, {"celsius": 500, "log10_per_second": {"r²SCAN+rVV10": 4.6, "HSE06-D3(BJ)": 3.7, "rev-vdW-DF2": 5.8, "RPBE": 5.2}, "spread_in_decades": 2.1}]}, {"of": "Backwards from the path's end over the saddle.", "rates": [{"celsius": 300, "log10_per_second": {"r²SCAN+rVV10": 4.5, "HSE06-D3(BJ)": 3.3, "rev-vdW-DF2": 5.5, "RPBE": 5.4}, "spread_in_decades": 2.2}, {"celsius": 400, "log10_per_second": {"r²SCAN+rVV10": 5.9, "HSE06-D3(BJ)": 4.8, "rev-vdW-DF2": 6.6, "RPBE": 6.6}, "spread_in_decades": 1.8}, {"celsius": 500, "log10_per_second": {"r²SCAN+rVV10": 6.9, "HSE06-D3(BJ)": 5.9, "rev-vdW-DF2": 7.5, "RPBE": 7.5}, "spread_in_decades": 1.6}]}]}, "notes": ["A separate search over sites and conformers found no product of this equation alone that lies more than 0.05 eV below this path's."], "states": {"about": "All of these are r²SCAN+rVV10's, unless a key names another method. An atom's number is its place in the cell, and a bonded neighbour is any atom within about 1.3 times the sum of the covalent radii, which at a saddle can be a mere contact. Energies count from the surface before the step, with any arriving gas far away. An imaginary wavenumber is from DFT's curvature along a direction that the optimiser's model gave, so its size is a lower limit. Stiff vibrations are the harmonic ones above 1300 cm⁻¹, of the atoms around the reacting bonds alone. Bader's charges are left out where their basins were doubtful, and on a slab with covalent bonds between like atoms, where their signs can mislead. Löwdin's are on another scale, and are too positive by the electrons that their orbitals miss, as their mean shows. A slab's gap and edges are those of the whole thin slab at its k-points, surface states and underside included, so they aren't the material's own. Those points omit Γ, so they can overstate even the slab's gap, and serve only to compare states. The dipole is the whole cell's, and is positive where its positive end is on top.", "in_order": [{"state": "the surface before the step", "is": "a minimum", "energy_eV": 0.0, "lengths_Å": {"H147–Ge7": 4.37, "Si145–H147": 1.49}, "stiff_vibrations_per_cm": [2184, 2213], "bonded_neighbours_Å": {"Ge7": "Ge19 2.45, Ge23 2.45, Ge8 2.52", "Si145": "H147 1.49, H146 1.49, Ge11 2.36, Ge12 2.38", "H147": "Si145 1.49"}, "loewdin_charges_e": {"Ge7": 0.2, "Si145": 0.38, "H147": -0.04, "mean of all atoms": 0.03}, "gap_eV": {"r²SCAN+rVV10": 0.58, "HSE06-D3(BJ)": 0.92}, "band_edges_from_the_vacuum_eV": {"r²SCAN+rVV10": {"highest_filled": -5.01, "lowest_empty": -4.43}, "HSE06-D3(BJ)": {"highest_filled": -5.11, "lowest_empty": -4.19}}, "dipole_e_Å": -0.02}, {"state": "the path's start", "is": "a minimum", "energy_eV": 0.0, "lengths_Å": {"H147–Ge7": 4.38, "Si145–H147": 1.49}}, {"state": "the saddle", "is": "a saddle", "energy_eV": 1.39, "lengths_Å": {"H147–Ge7": 1.72, "Si145–H147": 2.11}, "angles_deg": {"Si145–H147–Ge7": 131}, "imaginary_wavenumber_per_cm": 816, "stiff_vibrations_per_cm": [2060], "bonded_neighbours_Å": {"Ge7": "H147 1.72, Ge23 2.47, Ge19 2.55, Ge8 2.59", "Si145": "H146 1.51, Ge11 2.35, Ge12 2.44", "H147": "Ge7 1.72"}, "loewdin_charges_e": {"Ge7": 0.08, "Si145": 0.25, "H147": -0.03, "mean of all atoms": 0.03}, "gap_eV": {"r²SCAN+rVV10": 0.53, "HSE06-D3(BJ)": 0.77}, "dipole_e_Å": -0.11}, {"state": "the path's end", "is": "a minimum", "energy_eV": 0.32, "lengths_Å": {"H147–Ge7": 1.54, "Si145–H147": 4.7}, "stiff_vibrations_per_cm": [2024, 2036], "bonded_neighbours_Å": {"Ge7": "H147 1.54, Ge23 2.47, Ge19 2.48, Ge8 2.58", "Si145": "H146 1.51, Ge11 2.33, Ge12 2.35", "H147": "Ge7 1.54"}, "loewdin_charges_e": {"Ge7": 0.07, "Si145": 0.12, "H147": -0.03, "mean of all atoms": 0.03}, "gap_eV": {"r²SCAN+rVV10": 0.64, "HSE06-D3(BJ)": 0.94}, "dipole_e_Å": -0.18}]}, "structures": {"about": "Positions in Å of the reacting groups and the atoms that hold them, with the vacuum along +z. The slab is periodic in its plane, so two bonded atoms may be printed a cell apart. The minima and saddles are r²SCAN+rVV10's.", "the path's start": "Ge7 9.18 3.99 14.85; Ge8 11.57 4.05 15.63; Ge11 8.95 8.12 15.14; Ge12 11.52 8.12 15.11; Ge19 8.22 1.88 14.04; Ge23 8.22 6.08 13.99; Si145 10.24 8.12 17.11; H146 10.22 9.35 17.95; H147 10.22 6.90 17.95", "the saddle": "Ge7 9.10 4.27 15.23; Ge8 11.66 4.14 15.57; Ge11 8.72 8.06 15.02; Ge12 11.45 7.97 15.07; Ge19 8.25 2.10 14.20; Ge23 8.22 6.06 13.77; Si145 9.95 7.26 16.85; H146 9.87 8.20 18.03; H147 9.07 5.35 16.58", "the path's end": "Ge7 8.98 4.03 15.26; Ge8 11.53 4.10 15.68; Ge11 8.70 8.09 15.12; Ge12 11.68 8.11 15.03; Ge19 8.25 1.99 14.07; Ge23 8.21 5.99 13.96; Si145 10.23 8.36 16.86; H146 10.18 9.87 16.93; H147 8.26 4.10 16.63"}, "run_times": ["relaxations with the learned potential PET-MAD and D3(BJ) (147 atoms): 38 s on 8 vCPUs (Intel Xeon).", "r²SCAN+rVV10 relaxation in our DFT code, with the learned potential PET-MAD choosing the steps, 11 runs (147 to 149 atoms): 147 to 1,580 s each on 16 vCPUs (AMD EPYC, Intel Xeon).", "r²SCAN+rVV10 single point in our DFT code, with a search for lower electronic states, 11 runs (147 atoms): 298 to 1,686 s each on 16 vCPUs (AMD EPYC, Intel Xeon).", "search for the step's paths with the learned potential PET-MAD and D3(BJ) (147 atoms): 652 s on 16 vCPUs (AMD EPYC).", "r²SCAN+rVV10 search for saddles and their ends in our DFT code, with the learned potential PET-MAD choosing the steps (147 atoms): 2,757 s on 16 vCPUs (AMD EPYC).", "rev-vdW-DF2 single point in our DFT code, with a search for lower electronic states (147 atoms): 240 s on 16 vCPUs (Intel Xeon).", "RPBE single point in our DFT code, with a search for lower electronic states (147 atoms): 406 s on 16 vCPUs (Intel Xeon).", "a run of our DFT code that needed more memory, 2 runs (147 atoms): 542 to 858 s each on 16 vCPUs (AMD EPYC, Intel Xeon).", "HSE06-D3(BJ) single point in our DFT code, with a search for lower electronic states (147 atoms): 1,446 s on 32 vCPUs (Intel Xeon).", "rev-vdW-DF2 single points on 2 structures in our DFT code, with a search for lower electronic states (147 atoms): 430 s on 16 vCPUs (AMD EPYC).", "RPBE single points on 2 structures in our DFT code, with a search for lower electronic states (147 atoms): 1,290 s on 16 vCPUs (Intel Xeon).", "HSE06-D3(BJ) single points on 2 structures in our DFT code, with a search for lower electronic states (147 atoms): 3,970 s on 32 vCPUs (AMD EPYC 9755).", "r²SCAN+rVV10 force constants by finite differences in our DFT code, 3 runs (147 atoms): 1,542 to 2,487 s each on 16 vCPUs (AMD EPYC, Intel Xeon).", "search for the lowest product with the learned potential PET-MAD and D3(BJ) (147 atoms): 288 s on 16 vCPUs (AMD EPYC)."]}